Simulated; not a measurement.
{"formula": "Ca2Co12P7", "space_group": "P-6", "property": "relaxed structure and formation energy", "method": {"name": "r²SCAN", "program": "dft", "known_error": "On magnetic metals in our tests, it missed measured formation enthalpies by 0.08 eV per atom and volumes by 2% on average. Its competing phases and elements may have used any of our builds. Put on one zero, their energies agreed within 0.13 meV per atom in nine of ten, but about one magnetic run in fifty ended in another state."}, "notes": ["A learned potential took the relaxation's first steps, and DFT finished it. No distortion of lower symmetry was looked for, except any that an order of spins or orbitals brings, so the crystal may be unstable against one.", "The hull is built from a list of measured and predicted phases of these elements, in the same method. Most of those were relaxed by a learned potential and then loosely by DFT, which in a few left the potential's cell as it was.", "In our tests the cohesive energies of 22 transition metals missed by 0.4 eV per atom on average, and a compound carries its elements' errors in proportion.", "The states at the Fermi level are averaged over about 0.1 eV.", "A label such as Ca1 counts that element's sites, in the structure's order.", "The formation energy is relative to fcc Ca, ferromagnetic fcc Co (lower in r²SCAN than its usual form) and black P (measured enthalpies usually start from red P or else from white P, which lies higher).", "Our list of phases has no other structure of this formula, so none was compared.", "r²SCAN puts the magnetic metals Cr, Fe and Co too low in energy beside many of their compounds, so one that has been made can seem unstable, most of all where that element is among its competing phases. In our tests, the formation energies of CoSb, Co₂P, Zr₂Co, HfCo₂, FeGe, FeSi and Cr₃Si lay about 0.1 to 0.2 eV per atom above measured ones, but those of Pt's alloys with Cr or Fe (CrPt₃, FePt, FePt₃ and Fe₃Pt) lay about as far below.", "r²SCAN can give a metal moments that are too large, or that the real one lacks, and can choose the wrong order."], "structure": {"cell": {"a": 8.929, "c": 3.592}, "sites": [["Ca", "1a", 0, 0, 0], ["Ca", "1d", "1/3", "2/3", 0.5], ["Co", "3j", 0.093, 0.391, 0], ["Co", "3j", 0.3938, 0.2166, 0], ["Co", "3k", 0.0505, 0.7647, 0.5], ["Co", "3k", 0.5476, 0.1246, 0.5], ["P", "1e", "2/3", "1/3", 0], ["P", "3j", 0.0794, 0.6347, 0], ["P", "3k", 0.264, 0.0428, 0.5]], "relaxed_in": "r²SCAN", "before_relaxation": {"source": "a measured one from the Crystallography Open Database", "space_group": "P-6", "cell": {"a": 9.073, "c": 3.585}, "sites": [["Ca", "1a", 0, 0, 0], ["Ca", "1d", "1/3", "2/3", 0.5], ["Co", "3j", 0.0999, 0.3897, 0], ["Co", "3j", 0.3992, 0.2168, 0], ["Co", "3k", 0.0486, 0.767, 0.5], ["Co", "3k", 0.5336, 0.0967, 0.5], ["P", "1e", "2/3", "1/3", 0], ["P", "3j", 0.0718, 0.6247, 0], ["P", "3k", 0.2608, 0.0408, 0.5]]}}, "values": {"formation_energy_eV_per_atom": -0.629, "energy_above_hull_meV_per_atom": 0, "cohesive_energy_eV_per_atom": 4.66, "band_gap_eV": 0.0, "states_at_fermi_level_per_eV_per_atom": 0.23, "unenhanced_sommerfeld_coefficient_mJ_per_K2_per_mol_of_atoms": 0.54, "density_g_per_cm3": 6.72, "volume_Å3_per_atom": 11.81, "magnetic_order": "ferromagnetic", "kind_of_order_is_decided_in_this_method": true, "net_moment_μB_per_formula_unit": 7.54, "dimensions_of_bonding": 3, "is_polar": false, "nearest_neighbours_Å": {"Co–P": 2.12, "Ca–P": 2.79}, "neighbours": {"Ca1": "6 P at 2.83 Å [CaP₆ trigonal prism; 3 more P at 3.67 Å]", "Ca2": "6 P at 2.79 Å [CaP₆ trigonal prism; 3 more P at 3.71 Å]", "Co1 and Co3": "4 P at 2.22 to 2.31 Å and 5 Co at 2.45 to 2.76 Å [CoP₄ tetrahedron, angles 105 to 113°]", "Co2": "4 P (1 at 2.12, 1 at 2.18 and 2 at 2.28 Å) and 7 Co (1 at 2.45, 2 at 2.55 and 4 at 2.63 Å) [CoP₄ tetrahedron, angles 101 to 114°]", "Co4": "5 P (1 at 2.26, 2 at 2.42 and 2 at 2.58 Å) and 9 Co at 2.63 to 2.81 Å", "P1": "9 Co (3 at 2.12 and 6 at 2.42 Å) [PCo₉ tricapped trigonal prism]", "P2": "7 Co (5 at 2.18 to 2.24 and 2 at 2.58 Å) and 2 Ca at 2.79 Å", "P3": "7 Co at 2.25 to 2.31 Å and 2 Ca at 2.83 Å"}, "shortest_distances_of_other_pairs_Å": {"Ca–Co": 2.93, "Ca–Ca": 3.59}, "lowest_mixture_of_other_formulas": [{"formula": "CaCo2P2", "space_group": "I4/mmm", "share_of_atoms": 0.476, "formation_energy_eV_per_atom": -0.858, "structure_is_from": "the Materials Project"}, {"formula": "Co2P", "space_group": "Fm-3m", "share_of_atoms": 0.429, "formation_energy_eV_per_atom": -0.455, "structure_is_by_analogy": true}, {"formula": "Co", "share_of_atoms": 0.095}], "energy_above_that_mixture_meV_per_atom": -25}, "measured": ["Measured at an unlisted temperature: a = 9.073 Å and c = 3.585 Å (Hellmann and Mewis, Zeitschrift für anorganische und allgemeine Chemie 627, 1357, 2001; COD 1531393). The relaxed volume is 3.0% smaller. In the measured cell, the relaxed fractional coordinates put every atom within 0.22 Å of its measured place. One P atom's 9 nearest Co in the measured crystal lie at a mean of 2.43 Å, and in the relaxed one the same atoms lie at a mean of 2.32 Å. Either the calculation or the measurement may be at fault, since published coordinates are often much less sure than the cell.", "Measured: volume 12.17 Å³/atom (diffraction)."], "notes_on_the_results": {"notes": ["Through its 6 P, each Ca shares faces with 2 Ca, edges with 12 Co, and corners with 18 Co. Through their 4 P, Co1 and Co3 each share edges with 3 Ca and 5 Co, and corners with 2 Ca and 14 Co (Co–P–Co 105 to 146°). Through its 4 P, Co2 shares edges with 1 Ca and 7 Co, and corners with 4 Ca and 12 Co (Co–P–Co 104 to 146°). Through its 5 P, Co4 shares edges with 1 Ca and 11 Co, and corners with 4 Ca and 12 Co (Co–P–Co 109 to 141°).", "The Co₂P in the mixture lies 50 meV per atom below a measured form, which is in space group Pnma (COD 9009202)."]}, "run_times": {"relaxation_and_ground_state": ["r²SCAN single point, 4 runs (21 atoms): from 14 s (275 k-points, light settings) to 1.8 min (275 k-points, spin-polarised, light settings) on 4 vCPUs, summing to 4.4 min.", "r²SCAN single point, 5 runs (spin-polarised): from 21 s (21 atoms, 396 k-points, light settings) to 2.7 min (42 atoms, 252 k-points) on 16 vCPUs (AMD EPYC), summing to 6.7 min.", "r²SCAN single point, 2 runs (spin-polarised): 5 s (21 atoms, 504 k-points) and 5 s (42 atoms, 150 k-points, light settings) on one H100 GPU.", "r²SCAN relaxation (21 atoms, 275 k-points, spin-polarised, 8 steps): 7 s on one H100 GPU.", "r²SCAN relaxation (42 atoms, 252 k-points, spin-polarised, 5 steps): 5.1 min on 16 vCPUs (AMD EPYC).", "r²SCAN single point, 2 runs (21 atoms, 275 k-points, spin-polarised, light settings): 4.3 to 5.5 min each on 4 vCPUs (Intel Xeon).", "r²SCAN single point, 2 runs (spin-polarised, light settings): 2.1 min (21 atoms, 275 k-points) and 5.3 min (42 atoms, 198 k-points) on 16 vCPUs (AMD EPYC).", "r²SCAN single point, 2 runs (21 atoms, 275 k-points, spin-polarised, light settings): 3.2 to 4.1 min each on 32 vCPUs (AMD EPYC).", "r²SCAN single point (21 atoms, 275 k-points, spin-polarised, light settings): 2.0 min on one H100 GPU.", "r²SCAN single point, with its SCF unconverged (21 atoms, 275 k-points, spin-polarised, light settings): 15 min on 4 vCPUs (Intel Xeon 6975P-C).", "r²SCAN single point, with its SCF unconverged, 2 runs (21 atoms, 275 k-points, spin-polarised, light settings): 3.9 to 4.3 min each on 16 vCPUs (AMD EPYC).", "r²SCAN single point with band energies (21 atoms, 504 k-points, bands at 132 k-points, spin-polarised): 1.7 min on 16 vCPUs (AMD EPYC).", "Together these used 14 vCPU-hours and 2.3 min of an H100."]}}